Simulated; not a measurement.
{"formula": "Na3Y(CO3)3", "space_group": "Ama2", "property": "electronic permittivity and Born charges", "method": {"name": "HSE06 perturbation theory, with the ions held, on the structure from r²SCAN", "program": "dft", "known_error": "In our tests of HSE06 on 19 crystals without moments, the electronic permittivity was typically 2% from the measured one, and at worst 35% too low."}, "notes": ["The indices and the reflectance, at normal incidence, hold well below the gap and above the vibrations, and the polarisability is by Clausius and Mossotti's relation. A single permittivity is a mean over directions, and the single index and the reflectance follow from the mean electronic permittivity. The principal indices are listed lowest first, and the birefringence is their spread.", "Tensors have x along a and y in the plane of a and b, and a Born tensor is that of the atom at its site's listed position, with a row for each direction of the field. An element's sites are numbered in the structure's order.", "The structure's stability wasn't tested in HSE06.", "The remaining notes are on the crystal's structure and ground state.", "The gap in r²SCAN is typically 20 to 30% too narrow, by our tests."], "values": {"electronic_permittivity": 2.44, "refractive_index": 1.56, "principal_refractive_indices": [1.532, 1.573, 1.576], "birefringence": 0.044, "reflectance_below_the_gap": 0.048, "electronic_polarisability_Å3_per_formula_unit": 14.6, "electronic_permittivity_tensor": [[2.48, 0, 0], [0, 2.47, 0], [0, 0, 2.35]], "born_charges_e": [{"site": "Na1", "mean": 1.15, "tensor": [[0.99, 0.03, 0], [0.06, 1.35, 0], [0, 0, 1.1]]}, {"site": "Na2", "mean": 1.13, "tensor": [[1.08, 0, 0], [0, 1.2, -0.02], [0, -0.01, 1.12]]}, {"site": "Na3", "mean": 1.12, "tensor": [[1.18, 0, 0], [0, 1.05, -0.18], [0, -0.09, 1.15]]}, {"site": "Y", "mean": 3.74, "tensor": [[4.08, 0, 0], [0, 3.41, 0.61], [0, 0.34, 3.72]]}, {"site": "C1", "mean": 2.19, "tensor": [[0.33, 0, 0], [0, 3.53, 0.55], [0, 0.47, 2.71]]}, {"site": "C2", "mean": 2.12, "tensor": [[3.22, -0.12, 0.57], [0.08, 2.03, -0.87], [0.8, -1.14, 1.13]]}, {"site": "O1", "mean": -1.5, "tensor": [[-0.77, 0, 0], [0, -1.59, -0.29], [0, -0.18, -2.13]]}, {"site": "O2", "mean": -1.42, "tensor": [[-0.64, 0, 0], [0, -2.22, 0.22], [0, 0.12, -1.4]]}, {"site": "O3", "mean": -1.66, "tensor": [[-0.66, 0, 0], [0, -2.73, -1.16], [0, -1.05, -1.59]]}, {"site": "O4", "mean": -1.38, "tensor": [[-1.44, 0.13, -0.24], [0.08, -1.6, 0.53], [-0.27, 0.69, -1.11]]}, {"site": "O5", "mean": -1.47, "tensor": [[-2.08, -0.34, -0.17], [-0.41, -1.35, 0.22], [-0.2, 0.32, -0.97]]}, {"site": "O6", "mean": -1.65, "tensor": [[-2.5, 0.36, 0.74], [0.32, -1.07, -0.1], [0.84, -0.23, -1.38]]}]}, "structure": {"cell": {"a": 9.85, "b": 10.883, "c": 7.03}, "sites": [["Na", "4a", 0, 0, 0], ["Na", "4b", 0.25, 0.0189, 0.3154], ["Na", "4b", 0.25, 0.2967, 0.4292], ["Y", "4b", 0.25, 0.2281, 0.9279], ["C", "4b", 0.25, 0.0129, 0.7019], ["C", "8c", 0.0016, 0.293, 0.7553], ["O", "4b", 0.25, 0.0116, 0.888], ["O", "4b", 0.25, 0.1183, 0.6208], ["O", "4b", 0.25, 0.4126, 0.1079], ["O", "8c", 0.0135, 0.191, 0.8434], ["O", "8c", 0.1099, 0.3586, 0.732], ["O", "8c", 0.1139, 0.1686, 0.1957]], "relaxed_in": "r²SCAN", "starting_structure": "a measured one from the Crystallography Open Database"}, "ground_state": {"method": "r²SCAN", "program": "dft", "energy_above_hull_meV_per_atom": 0, "magnetic_order": "none"}, "run_times": {"this_property": ["HSE06 single point (32 atoms, 8 k-points): 14 s on 16 vCPUs (AMD EPYC).", "HSE06 DFPT permittivity and Born charges with their ground state (32 atoms, 8 k-points, further k-points of its own for the field's response): 57 s on 16 vCPUs (AMD EPYC).", "Together these used 19 vCPU-minutes."]}}